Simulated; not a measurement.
{"series": "dissociative adsorption, as the crystal changes (reaction: SiH₄(g) → SiH₃* + H*; face: (001)-2×1; cover of the other sites: none; strain: that of growth on Ge; at the two atoms of one dimer (bare Ge and bare Ge))", "what_changes": "the crystal", "about": "These values are gathered from the members' own records, and the series may have further members that aren't given here. A pair of members is compared in the methods that have both. The methods disagree on it if two put it in opposite orders, each by more than any stated margin, and it's otherwise too close to tell if one is within that margin. Signs are counted likewise. A percentage is null where the mean size is within the margin. Agreement between methods doesn't show that they're right.", "quantities": [{"quantity": "the barrier from the lowest earlier minimum on the surface to the saddle, in eV", "methods_and_checks": ["Plane-wave PAW DFT on slabs in the DFT code, with no zero-point terms. A learned potential proposed the structures, r²SCAN+rVV10 converged them, and any other method is a single point on those. This sort of step missed our check against measurements. Against 3 measured activation energies of hydrides' and HCl's sticking on Si(001) and Ge(001), with zero-point terms added and the lowest of our mechanisms for each, r²SCAN+rVV10 was off by 0.33 eV on average (98% of their mean size), and too low in each. On the same structures the error was 0.26 eV (77%) in HSE06-D3(BJ), 0.21 eV (62%) in rev-vdW-DF2, 0.19 eV (57%) in RPBE. An apparent activation energy of sticking is only a rough measure of the saddle's energy from the gas. RPBE has no dispersion term, so can put a state that dispersion binds, as it does a large adsorbed molecule, far too high. The methods' agreement is therefore also counted without it."], "members": [{"member": "Ge", "r²SCAN+rVV10": 0.57, "HSE06-D3(BJ)": 0.68, "rev-vdW-DF2": 0.68, "RPBE": 0.54}, {"member": "Ge₀.₈₇₅Sn₀.₁₂₅", "r²SCAN+rVV10": 0.56, "HSE06-D3(BJ)": 0.68, "rev-vdW-DF2": 0.69, "RPBE": 0.61}], "agreement": {"margin": 0.03, "all methods but RPBE": {"on_each_member's_sign": {"agree": 2, "disagree": 0}, "on_each_pair's_order": {"agree": 0, "disagree": 0, "too_close_to_tell": 1}}, "all methods": {"on_each_member's_sign": {"agree": 2, "disagree": 0}, "on_each_pair's_order": {"agree": 0, "disagree": 0, "too_close_to_tell": 1}}, "HSE06-D3(BJ) against r²SCAN+rVV10": {"on_each_member's_sign": {"agree": 2, "disagree": 0}, "on_each_pair's_order": {"agree": 0, "disagree": 0, "too_close_to_tell": 1}, "mean_difference": 0.115, "mean_absolute_difference_as_percent_of_the_mean_size": 20.4, "mean_absolute_difference_in_changes_between_members_as_percent_of_their_mean_size": null}, "rev-vdW-DF2 against r²SCAN+rVV10": {"on_each_member's_sign": {"agree": 2, "disagree": 0}, "on_each_pair's_order": {"agree": 0, "disagree": 0, "too_close_to_tell": 1}, "mean_difference": 0.12, "mean_absolute_difference_as_percent_of_the_mean_size": 21.2, "mean_absolute_difference_in_changes_between_members_as_percent_of_their_mean_size": null}, "RPBE against r²SCAN+rVV10": {"on_each_member's_sign": {"agree": 2, "disagree": 0}, "on_each_pair's_order": {"agree": 0, "disagree": 0, "too_close_to_tell": 1}, "mean_difference": 0.01, "mean_absolute_difference_as_percent_of_the_mean_size": 7.1, "mean_absolute_difference_in_changes_between_members_as_percent_of_their_mean_size": null}}}, {"quantity": "the largest rise on the whole way from the reactants to the products, any desorption included, in eV", "methods_and_checks": ["Plane-wave PAW DFT on slabs in the DFT code, with no zero-point terms. A learned potential proposed the structures, r²SCAN+rVV10 converged them, and any other method is a single point on those. This sort of step missed our check against measurements. Against 3 measured activation energies of hydrides' and HCl's sticking on Si(001) and Ge(001), with zero-point terms added and the lowest of our mechanisms for each, r²SCAN+rVV10 was off by 0.33 eV on average (98% of their mean size), and too low in each. On the same structures the error was 0.26 eV (77%) in HSE06-D3(BJ), 0.21 eV (62%) in rev-vdW-DF2, 0.19 eV (57%) in RPBE. An apparent activation energy of sticking is only a rough measure of the saddle's energy from the gas. RPBE has no dispersion term, so can put a state that dispersion binds, as it does a large adsorbed molecule, far too high. The methods' agreement is therefore also counted without it."], "members": [{"member": "Ge", "r²SCAN+rVV10": 0.57, "HSE06-D3(BJ)": 0.68, "rev-vdW-DF2": 0.68, "RPBE": 0.75}, {"member": "Ge₀.₈₇₅Sn₀.₁₂₅", "r²SCAN+rVV10": 0.56, "HSE06-D3(BJ)": 0.68, "rev-vdW-DF2": 0.69, "RPBE": 0.8}], "agreement": {"margin": 0.03, "all methods but RPBE": {"on_each_member's_sign": {"agree": 2, "disagree": 0}, "on_each_pair's_order": {"agree": 0, "disagree": 0, "too_close_to_tell": 1}}, "all methods": {"on_each_member's_sign": {"agree": 2, "disagree": 0}, "on_each_pair's_order": {"agree": 0, "disagree": 0, "too_close_to_tell": 1}}, "HSE06-D3(BJ) against r²SCAN+rVV10": {"on_each_member's_sign": {"agree": 2, "disagree": 0}, "on_each_pair's_order": {"agree": 0, "disagree": 0, "too_close_to_tell": 1}, "mean_difference": 0.115, "mean_absolute_difference_as_percent_of_the_mean_size": 20.4, "mean_absolute_difference_in_changes_between_members_as_percent_of_their_mean_size": null}, "rev-vdW-DF2 against r²SCAN+rVV10": {"on_each_member's_sign": {"agree": 2, "disagree": 0}, "on_each_pair's_order": {"agree": 0, "disagree": 0, "too_close_to_tell": 1}, "mean_difference": 0.12, "mean_absolute_difference_as_percent_of_the_mean_size": 21.2, "mean_absolute_difference_in_changes_between_members_as_percent_of_their_mean_size": null}, "RPBE against r²SCAN+rVV10": {"on_each_member's_sign": {"agree": 2, "disagree": 0}, "on_each_pair's_order": {"agree": 0, "disagree": 0, "too_close_to_tell": 1}, "mean_difference": 0.21, "mean_absolute_difference_as_percent_of_the_mean_size": 37.2, "mean_absolute_difference_in_changes_between_members_as_percent_of_their_mean_size": null}}}, {"quantity": "the saddle's energy from the gas, in eV", "methods_and_checks": ["Plane-wave PAW DFT on slabs in the DFT code, with no zero-point terms. A learned potential proposed the structures, r²SCAN+rVV10 converged them, and any other method is a single point on those. This sort of step missed our check against measurements. Against 3 measured activation energies of hydrides' and HCl's sticking on Si(001) and Ge(001), with zero-point terms added and the lowest of our mechanisms for each, r²SCAN+rVV10 was off by 0.33 eV on average (98% of their mean size), and too low in each. On the same structures the error was 0.26 eV (77%) in HSE06-D3(BJ), 0.21 eV (62%) in rev-vdW-DF2, 0.19 eV (57%) in RPBE. An apparent activation energy of sticking is only a rough measure of the saddle's energy from the gas. RPBE has no dispersion term, so can put a state that dispersion binds, as it does a large adsorbed molecule, far too high. The methods' agreement is therefore also counted without it."], "members": [{"member": "Ge", "r²SCAN+rVV10": 0.2, "HSE06-D3(BJ)": 0.2, "rev-vdW-DF2": 0.4, "RPBE": 0.75}, {"member": "Ge₀.₈₇₅Sn₀.₁₂₅", "r²SCAN+rVV10": 0.2, "HSE06-D3(BJ)": 0.21, "rev-vdW-DF2": 0.42, "RPBE": 0.8}], "agreement": {"margin": 0.03, "all methods but RPBE": {"on_each_member's_sign": {"agree": 2, "disagree": 0}, "on_each_pair's_order": {"agree": 0, "disagree": 0, "too_close_to_tell": 1}}, "all methods": {"on_each_member's_sign": {"agree": 2, "disagree": 0}, "on_each_pair's_order": {"agree": 0, "disagree": 0, "too_close_to_tell": 1}}, "HSE06-D3(BJ) against r²SCAN+rVV10": {"on_each_member's_sign": {"agree": 2, "disagree": 0}, "on_each_pair's_order": {"agree": 0, "disagree": 0, "too_close_to_tell": 1}, "mean_difference": 0.005, "mean_absolute_difference_as_percent_of_the_mean_size": 2.5, "mean_absolute_difference_in_changes_between_members_as_percent_of_their_mean_size": null}, "rev-vdW-DF2 against r²SCAN+rVV10": {"on_each_member's_sign": {"agree": 2, "disagree": 0}, "on_each_pair's_order": {"agree": 0, "disagree": 0, "too_close_to_tell": 1}, "mean_difference": 0.21, "mean_absolute_difference_as_percent_of_the_mean_size": 105.0, "mean_absolute_difference_in_changes_between_members_as_percent_of_their_mean_size": null}, "RPBE against r²SCAN+rVV10": {"on_each_member's_sign": {"agree": 2, "disagree": 0}, "on_each_pair's_order": {"agree": 0, "disagree": 0, "too_close_to_tell": 1}, "mean_difference": 0.575, "mean_absolute_difference_as_percent_of_the_mean_size": 287.5, "mean_absolute_difference_in_changes_between_members_as_percent_of_their_mean_size": null}}}, {"quantity": "the adsorption energy, in eV", "methods_and_checks": ["Plane-wave PAW DFT on slabs in the DFT code, with no zero-point terms. A learned potential proposed the structures, r²SCAN+rVV10 converged them, and any other method is a single point on those. This sort of step missed our check against measurements. Against 3 measured activation energies of hydrides' and HCl's sticking on Si(001) and Ge(001), with zero-point terms added and the lowest of our mechanisms for each, r²SCAN+rVV10 was off by 0.33 eV on average (98% of their mean size), and too low in each. On the same structures the error was 0.26 eV (77%) in HSE06-D3(BJ), 0.21 eV (62%) in rev-vdW-DF2, 0.19 eV (57%) in RPBE. An apparent activation energy of sticking is only a rough measure of the saddle's energy from the gas. RPBE has no dispersion term, so can put a state that dispersion binds, as it does a large adsorbed molecule, far too high. The methods' agreement is therefore also counted without it."], "members": [{"member": "Ge", "r²SCAN+rVV10": -0.37, "HSE06-D3(BJ)": -0.48, "rev-vdW-DF2": -0.28, "RPBE": 0.21}, {"member": "Ge₀.₈₇₅Sn₀.₁₂₅", "r²SCAN+rVV10": -0.36, "HSE06-D3(BJ)": -0.47, "rev-vdW-DF2": -0.28, "RPBE": 0.18}], "agreement": {"margin": 0.03, "all methods but RPBE": {"on_each_member's_sign": {"agree": 2, "disagree": 0}, "on_each_pair's_order": {"agree": 0, "disagree": 0, "too_close_to_tell": 1}}, "all methods": {"on_each_member's_sign": {"agree": 0, "disagree": 2}, "on_each_pair's_order": {"agree": 0, "disagree": 0, "too_close_to_tell": 1}}, "HSE06-D3(BJ) against r²SCAN+rVV10": {"on_each_member's_sign": {"agree": 2, "disagree": 0}, "on_each_pair's_order": {"agree": 0, "disagree": 0, "too_close_to_tell": 1}, "mean_difference": -0.11, "mean_absolute_difference_as_percent_of_the_mean_size": 30.1, "mean_absolute_difference_in_changes_between_members_as_percent_of_their_mean_size": null}, "rev-vdW-DF2 against r²SCAN+rVV10": {"on_each_member's_sign": {"agree": 2, "disagree": 0}, "on_each_pair's_order": {"agree": 0, "disagree": 0, "too_close_to_tell": 1}, "mean_difference": 0.085, "mean_absolute_difference_as_percent_of_the_mean_size": 23.3, "mean_absolute_difference_in_changes_between_members_as_percent_of_their_mean_size": null}, "RPBE against r²SCAN+rVV10": {"on_each_member's_sign": {"agree": 0, "disagree": 2}, "on_each_pair's_order": {"agree": 0, "disagree": 0, "too_close_to_tell": 1}, "mean_difference": 0.56, "mean_absolute_difference_as_percent_of_the_mean_size": 153.4, "mean_absolute_difference_in_changes_between_members_as_percent_of_their_mean_size": null}}}, {"quantity": "the reaction energy, in eV", "methods_and_checks": ["Plane-wave PAW DFT on slabs in the DFT code, with no zero-point terms. A learned potential proposed the structures, r²SCAN+rVV10 converged them, and any other method is a single point on those. This sort of step missed our check against measurements. Against 3 measured activation energies of hydrides' and HCl's sticking on Si(001) and Ge(001), with zero-point terms added and the lowest of our mechanisms for each, r²SCAN+rVV10 was off by 0.33 eV on average (98% of their mean size), and too low in each. On the same structures the error was 0.26 eV (77%) in HSE06-D3(BJ), 0.21 eV (62%) in rev-vdW-DF2, 0.19 eV (57%) in RPBE. An apparent activation energy of sticking is only a rough measure of the saddle's energy from the gas. RPBE has no dispersion term, so can put a state that dispersion binds, as it does a large adsorbed molecule, far too high. The methods' agreement is therefore also counted without it."], "members": [{"member": "Ge", "r²SCAN+rVV10": -1.54, "HSE06-D3(BJ)": -1.6, "rev-vdW-DF2": -1.16, "RPBE": -0.83}, {"member": "Ge₀.₈₇₅Sn₀.₁₂₅", "r²SCAN+rVV10": -1.51, "HSE06-D3(BJ)": -1.56, "rev-vdW-DF2": -1.12, "RPBE": -0.8}], "agreement": {"margin": 0.03, "all methods but RPBE": {"on_each_member's_sign": {"agree": 2, "disagree": 0}, "on_each_pair's_order": {"agree": 0, "disagree": 0, "too_close_to_tell": 1}}, "all methods": {"on_each_member's_sign": {"agree": 2, "disagree": 0}, "on_each_pair's_order": {"agree": 0, "disagree": 0, "too_close_to_tell": 1}}, "HSE06-D3(BJ) against r²SCAN+rVV10": {"on_each_member's_sign": {"agree": 2, "disagree": 0}, "on_each_pair's_order": {"agree": 0, "disagree": 0, "too_close_to_tell": 1}, "mean_difference": -0.055, "mean_absolute_difference_as_percent_of_the_mean_size": 3.6, "mean_absolute_difference_in_changes_between_members_as_percent_of_their_mean_size": 33.3}, "rev-vdW-DF2 against r²SCAN+rVV10": {"on_each_member's_sign": {"agree": 2, "disagree": 0}, "on_each_pair's_order": {"agree": 0, "disagree": 0, "too_close_to_tell": 1}, "mean_difference": 0.385, "mean_absolute_difference_as_percent_of_the_mean_size": 25.2, "mean_absolute_difference_in_changes_between_members_as_percent_of_their_mean_size": 33.3}, "RPBE against r²SCAN+rVV10": {"on_each_member's_sign": {"agree": 2, "disagree": 0}, "on_each_pair's_order": {"agree": 0, "disagree": 0, "too_close_to_tell": 1}, "mean_difference": 0.71, "mean_absolute_difference_as_percent_of_the_mean_size": 46.6, "mean_absolute_difference_in_changes_between_members_as_percent_of_their_mean_size": 0.0}}}]}